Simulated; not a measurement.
{"formula": "K2AuP", "space_group": "Cmcm", "property": "large polarons", "method": {"name": "r²SCAN+rVV10, by Fröhlich's model and Feynman's solution of it, from the band masses, the Born charges and the vibrations at Γ, with the response to a field in r²SCAN", "program": "dft", "known_error": "In our tests on six simple semiconductors and halides, the electrons' coupling lay within 20% of the value that follows from measurements in five (listed by Devreese, arXiv:cond-mat/0004497) and was half of it in CuCl (whose measured phonon we took from memory), and holes, edges of d or f bands and compounds of Pb, Bi or Po weren't tested."}, "notes": ["Spin–orbit coupling is left out. Where an edge is made of the levels of Au, other than s levels, it can change that carrier's mass severalfold, and the other values change with the mass.", "Masses are in electron masses, at the polar phonons' energy from each band edge, and α is the Fröhlich coupling. The model leaves out short-range forces, which can trap a carrier whatever its α.", "Here k is in the reciprocal vectors of the cell that is given.", "The remaining notes are on the crystal's structure and ground state.", "The gap in r²SCAN+rVV10 is typically 20 to 30% too narrow, by our tests."], "caution": "Some of these results are doubtful; see the notes after them.", "structure": {"cell": {"a": 9.68, "b": 7.396, "c": 6.086}, "sites": [["K", "8g", 0.1716, 0.3541, 0.25], ["Au", "4a", 0, 0, 0], ["P", "4c", 0, 0.7485, 0.25]], "relaxed_in": "r²SCAN+rVV10", "starting_structure": "a measured one from the Crystallography Open Database"}, "values": {"electron_frohlich_coupling": 1.15, "electron_polaron_binding_meV": 23, "electron_polaron_mass_m_e": 0.37, "hole_frohlich_coupling": null, "hole_polaron_binding_meV": null, "hole_polaron_mass_m_e": null, "mean_longitudinal_polar_phonon_meV": 19}, "ground_state": {"method": "r²SCAN+rVV10", "program": "dft", "energy_above_hull_meV_per_atom": 0, "magnetic_order": "none"}, "notes_on_the_results": {"notes": ["ε∞ is 6.32 and ε₀ is 11.2, and 1/ε∞ − 1/ε₀, as a mean over directions, is 0.0700. The longitudinal polar modes that screen most lie between 11 and 39 meV. One mean stands for them only roughly.", "Electrons, at Γ: the conductivity mass is 0.29, and α uses ⟨√m⟩² = 0.35. Summed over the polar modes, α is 1.15, and with a mean phonon of 20 meV the length √(ħ/2mω) is 23.5 Å. The polaron is bound by 23.1 meV, and its mass is 0.37. With the band's anisotropy, the coupling is taken to add to the polaron's mass as α = 1.38 would in a round band. By direction and band, the masses run from about 0.14 to 0.74 or more, so one mass stands for them only roughly.", "Holes, at Γ: the conductivity mass is 1.6, and α uses ⟨√m⟩² = 1.8. Summed over the polar modes, α is 2.54, and with a mean phonon of 19 meV the length √(ħ/2mω) is 10.6 Å. The polaron is bound by 50.4 meV, and its mass is 3.0. With the band's anisotropy, the coupling is taken to add to the polaron's mass as α = 2.84 would in a round band. By direction and band, the masses run from about 1.0 to 3.4 or more, so one mass stands for them only roughly. None of these numbers for the holes counts as a value, since in r²SCAN+rVV10 another valley at the zone-boundary point k = (1, 0, 0), or a flat stretch of the band, lies within 0.05 eV of their edge, and the model leaves that out.", "With so narrow a calculated gap, ε∞ and a light band's mass can be far off, and the polarons' values with them."]}, "run_times": {"this_property": ["r²SCAN+rVV10 finite-difference Γ-point phonons with their ground state (8 atoms, 5×5×5 k-mesh): 84 s on 16 vCPUs (Intel Xeon).", "r²SCAN DFPT permittivity and Born charges with their ground state (8 atoms, 5×5×5 k-mesh, further k-points of its own for the field's response): 25 s on 16 vCPUs (AMD EPYC).", "r²SCAN+rVV10 single point with band energies, 3 runs (8 atoms, 48 k-points): from 9 s (bands at 4 k-points) to 18 s (bands at 56 k-points) on 4 vCPUs (Intel Xeon), summing to 37 s.", "Together these used 32 vCPU-minutes."]}}